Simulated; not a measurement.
{"formula": "SrYPt10", "space_group": "Pmmm", "property": "plasma frequency and Fermi velocity", "method": {"name": "r²SCAN", "program": "The DFT code and BoltzTraP2 26.3.1", "known_error": "In our tests on 28 metals, its plasma frequencies missed the measured ones by 13% in the median and were mostly too high, most of all in the magnets Fe and FeSn, at 1.7 and 2.6 times the measured."}, "notes": ["BoltzTraP2 interpolated the bands from 2820 irreducible k-points. The sums over the Fermi surface are at 300 K, without spin–orbit coupling. The plasma frequency is Drude's, unscreened. All electrons are taken to have one mean free path λ, which isn't calculated. Correlations that make electrons heavier are left out."], "structure": {"cell": {"a": 4.401, "b": 5.375, "c": 9.315}, "sites": [["Sr", "1a", 0, 0, 0], ["Y", "1g", 0, 0.5, 0.5], ["Pt", "1d", 0.5, 0, 0.5], ["Pt", "1f", 0.5, 0.5, 0], ["Pt", "2q", 0, 0, 0.3386], ["Pt", "2r", 0, 0.5, 0.174], ["Pt", "4v", 0.5, 0.2522, 0.2545]], "relaxed_in": "r²SCAN", "starting_structure": "a calculated one from the Alexandria database"}, "values": {"plasma_frequency_eV": 4.96, "rms_fermi_velocity_1e5_m_per_s": 5.07, "resistivity_times_mean_free_path_1e-16_ohm_m2": 10.9, "lowest_plasma_frequency_eV": 4.32, "highest_plasma_frequency_eV": 5.95, "resistivity_times_mean_free_path_along_best_axis_1e-16_ohm_m2": 7.41, "resistivity_times_mean_free_path_along_worst_axis_1e-16_ohm_m2": 14.5}, "ground_state": {"method": "r²SCAN", "program": "dft", "energy_above_hull_meV_per_atom": 0, "magnetic_order": "none"}, "notes_on_the_results": {"notes": ["The plasma frequency is 5.95 eV along a, 4.44 along b and 4.32 along c, with a root mean square of 4.96. On their own k-mesh, these sums have 0.67 states per eV and atom at the Fermi level.", "The resistivity times λ is 7.41 × 10⁻¹⁶ Ω m² along a, 13.9 along b and 14.5 along c, with a harmonic mean of 10.9."]}, "run_times": {"this_property": ["r²SCAN single point with band energies, 13 runs (12 atoms, 210 k-points): from 13 s (bands at 72 k-points) to 35 s (bands at 320 k-points) on 16 vCPUs (AMD EPYC), summing to 5.8 min.", "BoltzTraP2, band interpolation and Boltzmann transport, 5 runs (12 atoms): from 5 s (8 bands, 72 irreducible k-points) to 51 s (8 bands, 2,820 irreducible k-points) on 4 vCPUs (AMD EPYC), summing to 83 s.", "Together these used 98 vCPU-minutes."]}}